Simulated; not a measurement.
{"formula": "LaTaNbGe2", "space_group": "I-4m2", "property": "relaxed structure and formation energy", "method": {"name": "r²SCAN", "program": "dft", "known_error": "On alloys and other crystals with few anions or none in our tests, it missed measured formation enthalpies by 0.05 eV per atom and volumes by 1.5% on average. Its competing phases and elements may have used any of our builds. Put on one zero, their energies agreed within 0.13 meV per atom in nine of ten, but about one magnetic run in fifty ended in another state."}, "notes": ["A learned potential took the relaxation's first steps, and DFT finished it. No distortion of lower symmetry was looked for, except any that an order of spins or orbitals brings, so the crystal may be unstable against one.", "The values with spin–orbit coupling rest on a further run, with no atom moved. All the others leave it out.", "The hull is built from a list of measured and predicted phases of these elements, in the same method. Most of those were relaxed by a learned potential and then loosely by DFT, which in a few left the potential's cell as it was.", "In our tests the cohesive energies of 22 transition metals missed by 0.4 eV per atom on average, and a compound carries its elements' errors in proportion.", "The states at the Fermi level are averaged over about 0.1 eV.", "Our list of phases has no other structure of this formula, so none was compared."], "structure": {"cell": {"a": 4.126, "c": 12.22}, "sites": [["La", "2a", 0, 0, 0], ["Ta", "2c", 0, 0.5, 0.25], ["Nb", "2d", 0, 0.5, 0.75], ["Ge", "4e", 0, 0, 0.3922]], "relaxed_in": "r²SCAN", "before_relaxation": {"source": "a calculated one from the Alexandria database", "space_group": "I-4m2", "cell": {"a": 4.132, "c": 12.279}, "sites": [["La", "2a", 0, 0, 0], ["Ta", "2c", 0, 0.5, 0.25], ["Nb", "2d", 0, 0.5, 0.75], ["Ge", "4e", 0, 0, 0.3929]]}}, "values": {"formation_energy_eV_per_atom": -0.636, "energy_above_hull_meV_per_atom": 24, "cohesive_energy_eV_per_atom": 5.85, "band_gap_eV": 0.0, "states_at_fermi_level_per_eV_per_atom": 0.33, "unenhanced_sommerfeld_coefficient_mJ_per_K2_per_mol_of_atoms": 0.77, "density_g_per_cm3": 8.91, "volume_Å3_per_atom": 20.8, "magnetic_order": "none", "formation_energy_with_spin_orbit_eV_per_atom": -0.637, "band_gap_with_spin_orbit_eV": 0.0, "states_at_fermi_level_with_spin_orbit_per_eV_per_atom": 0.33, "dimensions_of_bonding": 3, "is_polar": false, "nearest_neighbours_Å": {"Ge–Ge": 2.64, "Nb–Ge": 2.7, "Ta–Ge": 2.7, "La–Ge": 3.2}, "neighbours": {"La": "8 Ge at 3.20 Å, 4 Ta at 3.69 Å and 4 Nb at 3.69 Å", "Ta": "4 Ge at 2.70 Å, 4 Nb at 2.92 Å and 4 La at 3.69 Å", "Nb": "4 Ge at 2.70 Å, 4 Ta at 2.92 Å and 4 La at 3.69 Å", "Ge": "1 Ge at 2.64 Å, 2 Ta at 2.70 Å, 2 Nb at 2.70 Å and 4 La at 3.20 Å"}, "lowest_mixture_of_other_formulas": [{"formula": "Nb5Ge3", "space_group": "I4/mcm", "share_of_atoms": 0.32, "formation_energy_eV_per_atom": -0.555, "structure_is_from": "Alexandria"}, {"formula": "Ta5Ge3", "space_group": "I4/mcm", "share_of_atoms": 0.32, "formation_energy_eV_per_atom": -0.418, "structure_is_from": "our own calculations"}, {"formula": "La4Ge3", "space_group": "I-43d", "share_of_atoms": 0.28, "formation_energy_eV_per_atom": -0.974, "structure_is_by_analogy": true}, {"formula": "LaGe", "space_group": "Cmcm", "share_of_atoms": 0.08, "formation_energy_eV_per_atom": -0.942, "structure_is_from": "the Materials Project"}], "energy_above_that_mixture_meV_per_atom": 24}, "notes_on_the_results": {"notes": ["The formation energy is relative to double hcp La, bcc Ta, bcc Nb and diamond Ge.", "No lower state came from starting with parallel or opposed spins."]}, "run_times": {"relaxation_and_ground_state": ["The learned potential PET-MAD, first guess at the structure, which DFT may not use (5 atoms): 9 s on 4 vCPUs (Intel Xeon).", "r²SCAN single point, 8 runs: from 7 s (5 atoms, 288 k-points, light settings) to 28 s (10 atoms, 144 k-points, spin-polarised, light settings) on 4 vCPUs (AMD EPYC), summing to 1.8 min.", "r²SCAN single point (10 atoms, 144 k-points, spin-polarised, light settings): 14 s on 16 vCPUs (AMD EPYC).", "r²SCAN relaxation (5 atoms, 400 k-points, 6 steps): 18 s on 4 vCPUs (AMD EPYC).", "r²SCAN single point with band energies (5 atoms, 400 k-points, bands at 184 k-points): 18 s on 4 vCPUs (AMD EPYC).", "r²SCAN single point with density of states (5 atoms, 243 k-points, 1,944-point k-mesh for the density of states): 14 s on 4 vCPUs (AMD EPYC).", "r²SCAN+SOC single point with density of states (5 atoms, 243 k-points, 1,944-point k-mesh for the density of states): 17 s on 16 vCPUs (AMD EPYC).", "Together these used 19 vCPU-minutes."]}}